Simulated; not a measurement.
{"formula": "ZrIn2Sb", "space_group": "P4mm", "property": "Mössbauer parameters", "of": {"nucleus": "121Sb"}, "method": {"name": "r²SCAN", "program": "dft", "known_error": "In our tests its isomer shifts missed 16 measured ones by 0.5 mm/s on average, and its quadrupole couplings missed 83 measured ones of various elements, three of them Sb's, by 10% in the median."}, "notes": ["The parameters are for atoms at rest. Velocities are for the γ ray of 37.13 keV. The coupling is eQVzz, for the ground level's tabulated quadrupole moment Q of −543 mb (Stone, IAEA, INDC(NDS)-0833, 2021).", "The isomer shift is against InSb, from the density at the nucleus by a straight line that is fitted to the measured shifts of 16 sites. In our tests that line put InSb itself at +0.47 mm/s, and not at zero. How well it ranks similar crystals hasn't been tested.", "Spin–orbit coupling is left out, which can move the gradients at and beside In and Sb. In our tests it moved some heavy elements' by next to nothing, and Bi's in Bi₂Se₃ by over half."], "values": {"sites": {"Sb": {"isomer_shift_mm_per_s": -0.26, "quadrupole_coupling_mm_per_s": -9.34, "Vzz_1e21_V_per_m2": 21.3, "asymmetry": 0, "Vzz_axis": "along c (towards a neighbouring In)"}}}, "structure": {"cell": {"a": 3.897, "c": 6.259}, "sites": [["Zr", "1a", 0, 0, 0], ["In", "1a", 0, 0, 0.4965], ["In", "1b", 0.5, 0.5, 0.7291], ["Sb", "1b", 0.5, 0.5, 0.2079]], "relaxed_in": "r²SCAN", "starting_structure": "a calculated one from the Alexandria database"}, "ground_state": {"method": "r²SCAN", "program": "dft", "energy_above_hull_meV_per_atom": 113, "magnetic_order": "none"}, "notes_on_the_results": {"notes": ["By Löwdin's projections, Sb's valence shell holds 1.55 s and 3.40 p electrons, of which the p orbital along the axis of Vzz holds 1.01 electrons, and the two across it 1.20 each on average. These counts move charge from anions to cations, so they compare only between sites with like neighbours, and to about 0.03 electron. In our tests an imbalance of under 0.2 electron followed the gradient poorly. In a few test crystals an s electron was worth about −19 mm/s of shift, and a p electron +1."]}, "run_times": {"this_property": ["r²SCAN single point with electric field gradients (4 atoms, 10,400 k-points): 29 s on 16 vCPUs (Intel Xeon).", "r²SCAN single point with electric field gradients (4 atoms, 4,050 k-points): 58 s on 4 vCPUs (Intel Xeon).", "r²SCAN single point (4 atoms, 2,268 k-points): 45 s on 4 vCPUs (Intel Xeon).", "Together these used 15 vCPU-minutes."]}}